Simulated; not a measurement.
{"formula": "Cs2MnCl4", "space_group": "P2_1/m", "property": "effective masses", "method": {"name": "r²SCAN+U+rVV10 without spin–orbit coupling or phonons, as the bare bands' conductivity masses, averaged over each edge's carriers at 300 K", "program": "The DFT code and BoltzTraP2 26.3.1", "known_error": "We have no test on magnets, whose masses depend strongly on the functional and the U."}, "notes": ["A carrier's mass is the harmonic mean over directions.", "The distance to the next band is the least at one k-point, among the states within 0.1 eV of the edge.", "The moments are held in their order, which a real crystal may have lost at 300 K. Another order, even of nearly the same energy, can halve or double a heavy mass.", "Values are capped at 50 mₑ. A heavier mass is only rough, and the interpolation's noise can make it far too light.", "These masses can depend strongly on the U, and with the same U two codes differed by a quarter in one of our tests. Real carriers in such a crystal may hop as small polarons, which are left out.", "The remaining notes are on the crystal's structure and ground state.", "In our tests on five chlorides and bromides, the gap in r²SCAN with a U was up to 1.5 eV too narrow.", "r²SCAN+U+rVV10 can choose the wrong magnetic order, or give one to a crystal that really has none."], "caution": "The crystal's structure or ground state is in some doubt; see the notes after the results.", "structure": {"cell": {"a": 6.923, "b": 7.254, "c": 9.939, "beta": 111.24}, "sites": [["Cs", "2e", 0.1453, 0.25, 0.3963], ["Cs", "2e", 0.3098, 0.25, 0.9753], ["Mn", "2e", 0.6737, 0.25, 0.7654], ["Cl", "2e", 0.84, 0.25, 0.0237], ["Cl", "2e", 0.9163, 0.25, 0.6517], ["Cl", "4f", 0.5457, 0.4924, 0.2941]], "relaxed_in": "r²SCAN+U+rVV10 (U = 1.7 eV on Mn)", "starting_structure": "a calculated one from the Alexandria database"}, "values": {"electron_mass_mₑ": 0.68, "electron_masses_by_direction_mₑ": {"along b": 0.6, "at 14° from [101]": 0.68, "at 7° from [10−1]": 0.79}, "electron_density_of_states_mass_mₑ": 0.59, "effective_density_of_conduction_states_at_300_K_per_cm3": 1.1e+19, "conduction_bottom_at": "Γ", "distance_to_the_next_conduction_band_of_its_spin_eV": 0.09, "hole_mass_mₑ": 2.2, "hole_masses_by_direction_mₑ": {"along b": 0.72, "along a": "over 50", "normal to the ab plane": "over 50"}, "hole_density_of_states_mass_mₑ": 6.5, "effective_density_of_valence_states_at_300_K_per_cm3": 4.2e+20, "valence_top_at": "Γ", "distance_to_the_next_valence_band_of_its_spin_eV": 0.22}, "ground_state": {"method": "r²SCAN+U+rVV10", "program": "dft", "energy_above_hull_meV_per_atom": 39, "magnetic_order": "antiferromagnetic", "kind_of_order_is_decided_in_this_method": false}, "notes_on_the_results": {"notes": ["Holes, whose edge lies at Γ: 0.72 mₑ along b, 89 along a and 5900 normal to the ab plane, with a harmonic mean of 2.16. Their density-of-states mass, with all bands and valleys, is 6.52 mₑ. At the edge's own wavevector, the next band of its spin lies 0.34 eV lower. Among the states within 0.1 eV of the edge, that vertical distance falls to about 0.22 eV.", "The remaining notes are on the crystal's structure and ground state.", "The crystal lies 39 meV per atom above another structure of this formula, one from the Materials Project in space group I4/mmm.", "The magnetic order is undecided, since the lowest states are too close to rank with confidence.", "The gap depends on the order: in r²SCAN+U+rVV10 and on the same k-points, another state, with a net moment of 5.0 μB per formula unit, has a gap that is 0.16 eV narrower."]}, "run_times": {"this_property": ["r²SCAN+U+rVV10 single point with band energies, 6 runs (14 atoms, 90 k-points, spin-polarised): from 28 s (bands at 1 k-point) to 2.4 min (bands at 320 k-points) on 16 vCPUs (Intel Xeon), summing to 8.7 min.", "BoltzTraP2, band interpolation and Boltzmann transport (14 atoms, 18 bands, 515 irreducible k-points): 8 s on 4 vCPUs (AMD EPYC).", "Together these used 2.3 vCPU-hours."]}}